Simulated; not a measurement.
{"material": "amorphous Ga₀.₉Sc₀.₁O₁.₅ on 4H-SiC", "family": "amorphous insulators on GaN and silicon carbide", "design": {"channel": "4H-SiC", "host": "Ga", "guest": "Sc", "share": 0.1, "nitrogen": 0}, "what": "one cell of amorphous Ga₀.₉Sc₀.₁O₁.₅", "formula": "Ga45Sc5O75", "method": "Quenched from the melt with the learned potential PET-MAD, which also gave the vibrations, and relaxed with its cell in r²SCAN (our DFT code). The gap with vibrations is from one snapshot, so its difference from the gap at rest is noisy. A gap is at Γ. It passes over one filled level for every 20 anions, and up to as many empty ones that are spread over fewer than ten atoms. The optical permittivity is from r²SCAN in VASP.", "check_against_measurements": {"summary": "Barriers for holes were compared with 18 photoemission values from three groups, mostly of simple oxides on GaN. A change of insulator within one group's values was 0.63 eV off, against 1.03 eV for predicting no change, but among the metal oxides alone it was hardly better than predicting no change. Barriers for electrons failed the same check (1.6 eV off, no better than no change), and oxynitrides, the interface's own dipole and the other properties are unchecked.", "properties": {"barrier for holes": {"bar": "missed, with an error in a change of 0.63 eV, where 0.5 was allowed and predicting no change gives 1.03", "least_change_taken_as_resolved": "0.65 eV"}}, "failed": {"barrier for electrons": "an error in a change of 1.63 eV, against a bar of 0.50 and 1.60 for predicting no change"}}, "known_limit": "Against 12 measured cases on GaN and SiC, ten of this method's conduction edges were within about 0.8 eV, as often high as low. MgO's was about 3 eV too low, and that of an oxide of Al and Ti 1.5 eV too high. So a change in the barrier for electrons between insulators was no better than predicting none.", "caveats": ["By our own rule, a cell is partly crystallised if its cations' strongest Bragg peak is over half a perfect crystal's. Glassy ones have 0.15 to 0.4 of it, and some lie between.", "The hybrid's gaps of these glasses can miss those of real films by about 2 eV either way. Silica's is 9.9 eV against a measured 8.9 (Afanas'ev and Stesmans, 2000), and MgO's barriers on GaN are 2.3 eV for holes and 0.1 for electrons, against a measured 1.2 and 2.8 (Supardan and colleagues, 2019)."], "quench_ps": 14.7, "partly_crystallised": false, "density_g_cm3": 4.763, "optical_permittivity_zz": 3.366, "gap_ev": {"r2scan": 2.899, "hse06": 4.014, "dielectric_dependent_pbe0": 5.215, "dielectric_dependent_pbe0_with_vibrations": 4.841}, "cations": {"Ga": {"anions_around": 4.289, "median_bond_angstrom": 1.87}, "Sc": {"anions_around": 6.4, "median_bond_angstrom": 2.188}}, "largest_force_left_ev_angstrom": 0.047, "structure_from_learned_potential": {"lattice_angstrom": [[11.676, 0.0, 0.0], [0.0, 11.676, 0.0], [0.0, 0.0, 11.676]], "sites_fractional": [["Ga", 0.835, 0.5633, 0.5958], ["O", 0.3603, 0.6726, 0.214], ["O", 0.011, 0.691, 0.0425], ["O", 0.3987, 0.8122, 0.3918], ["Ga", 0.8874, 0.7753, 0.1036], ["O", 0.3938, 0.9375, 0.78], ["O", 0.6352, 0.0636, 0.1037], ["Ga", 0.7524, 0.5156, 0.842], ["O", 0.97, 0.3863, 0.8351], ["Sc", 0.7817, 0.6945, 0.366], ["Ga", 0.7635, 0.3908, 0.2795], ["O", 0.3902, 0.1015, 0.0195], ["O", 0.6921, 0.485, 0.5741], ["Ga", 0.5367, 0.8883, 0.3547], ["O", 0.4621, 0.6325, 0.6129], ["Ga", 0.3885, 0.2928, 0.2439], ["O", 0.4024, 0.2151, 0.8118], ["O", 0.1489, 0.8111, 0.1913], ["O", 0.5327, 0.2194, 0.2376], ["O", 0.9466, 0.9131, 0.0689], ["O", 0.6882, 0.8622, 0.395], ["Ga", 0.0851, 0.9633, 0.7656], ["O", 0.118, 0.7965, 0.4279], ["Sc", 0.1092, 0.8448, 0.0121], ["O", 0.392, 0.4525, 0.7541], ["Ga", 0.8745, 0.0962, 0.8293], ["O", 0.3359, 0.2213, 0.3832], ["O", 0.947, 0.9619, 0.8319], ["Ga", 0.4191, 0.3058, 0.6792], ["O", 0.2831, 0.815, 0.0174], ["Ga", 0.6299, 0.2181, 0.1054], ["Ga", 0.9785, 0.0676, 0.0713], ["O", 0.5178, 0.8715, 0.9884], ["Ga", 0.3848, 0.0939, 0.4625], ["Ga", 0.5848, 0.7655, 0.0836], ["O", 0.8876, 0.5847, 0.4478], ["Ga", 0.3456, 0.08, 0.7515], ["Ga", 0.5971, 0.6062, 0.5431], ["O", 0.6181, 0.5852, 0.8337], ["O", 0.1856, 0.0889, 0.771], ["Ga", 0.6904, 0.8519, 0.5597], ["Ga", 0.9928, 0.4608, 0.4231], ["Ga", 0.6637, 0.3317, 0.5441], ["O", 0.7652, 0.3519, 0.8243], ["O", 0.2846, 0.8047, 0.6155], ["Ga", 0.3863, 0.8432, 0.906], ["O", 0.5763, 0.3145, 0.6867], ["Ga", 0.0809, 0.5498, 0.0412], ["O", 0.0673, 0.9456, 0.6073], ["Ga", 0.3315, 0.5371, 0.5939], ["O", 0.9899, 0.1659, 0.1881], ["O", 0.7532, 0.314, 0.1387], ["O", 0.2984, 0.5969, 0.4422], ["O", 0.8845, 0.8308, 0.4608], ["Sc", 0.0447, 0.514, 0.7429], ["O", 0.172, 0.3693, 0.7283], ["Ga", 0.8902, 0.3264, 0.7058], ["O", 0.367, 0.4481, 0.285], ["Ga", 0.4673, 0.5717, 0.8337], ["O", 0.4108, 0.7212, 0.8085], ["O", 0.8021, 0.5034, 0.9934], ["O", 0.3481, 0.9717, 0.1885], ["Ga", 0.2393, 0.3005, 0.4808], ["O", 0.773, 0.1053, 0.3444], ["Ga", 0.8368, 0.9793, 0.4251], ["O", 0.9659, 0.183, 0.7256], ["Ga", 0.2631, 0.8438, 0.4653], ["Ga", 0.6196, 0.1655, 0.362], ["O", 0.9063, 0.7496, 0.2575], ["O", 0.9586, 0.4378, 0.5942], ["O", 0.7205, 0.1194, 0.7789], ["O", 0.0762, 0.576, 0.3156], ["O", 0.5582, 0.6078, 0.0929], ["O", 0.5739, 0.2615, 0.9591], ["O", 0.3532, 0.383, 0.5533], ["O", 0.6621, 0.331, 0.3834], ["O", 0.1402, 0.2021, 0.5571], ["O", 0.6047, 0.1737, 0.5227], ["O", 0.8957, 0.1631, 0.9703], ["O", 0.7271, 0.6991, 0.5669], ["O", 0.5757, 0.6388, 0.3896], ["Sc", 0.8854, 0.3426, 0.9862], ["Ga", 0.9156, 0.1867, 0.3188], ["O", 0.0249, 0.3988, 0.0698], ["Ga", 0.2561, 0.4489, 0.8524], ["Ga", 0.4349, 0.7991, 0.6722], ["Ga", 0.7177, 0.1219, 0.6191], ["O", 0.2477, 0.3173, 0.9496], ["O", 0.4247, 0.3527, 0.0949], ["O", 0.1548, 0.8357, 0.8307], ["Ga", 0.6399, 0.2563, 0.8197], ["Ga", 0.4048, 0.2545, 0.9692], ["O", 0.8632, 0.5749, 0.7486], ["O", 0.7979, 0.2592, 0.5939], ["O", 0.3638, 0.5384, 0.9488], ["O", 0.2179, 0.5806, 0.6934], ["O", 0.2077, 0.4971, 0.1349], ["O", 0.7595, 0.5456, 0.2485], ["O", 0.1329, 0.0257, 0.0351], ["O", 0.2506, 0.0023, 0.4535], ["O", 0.1424, 0.3971, 0.4066], ["Ga", 0.713, 0.5707, 0.1004], ["Ga", 0.1074, 0.0581, 0.5023], ["O", 0.3771, 0.1485, 0.6103], ["O", 0.7408, 0.7315, 0.0771], ["Ga", 0.1814, 0.7309, 0.7152], ["O", 0.5074, 0.0386, 0.3822], ["Ga", 0.1194, 0.2255, 0.72], ["O", 0.5432, 0.8752, 0.5952], ["Ga", 0.4964, 0.9956, 0.1009], ["Ga", 0.061, 0.7307, 0.2931], ["Ga", 0.4225, 0.6519, 0.3591], ["Ga", 0.2218, 0.5096, 0.3176], ["O", 0.5386, 0.8574, 0.2016], ["O", 0.7773, 0.9845, 0.5784], ["O", 0.9755, 0.0696, 0.4167], ["O", 0.132, 0.5485, 0.8927], ["O", 0.0353, 0.7009, 0.6551], ["Ga", 0.0099, 0.807, 0.5472], ["O", 0.9043, 0.3455, 0.3471], ["Ga", 0.2589, 0.0811, 0.1096], ["O", 0.2421, 0.2271, 0.1753], ["Ga", 0.3075, 0.8172, 0.1763], ["Ga", 0.1745, 0.3408, 0.0884], ["Sc", 0.3959, 0.5231, 0.1129]]}, "structure_after_r2scan": {"lattice_angstrom": [[11.536, 0.032, 0.072], [0.032, 11.533, 0.079], [0.072, 0.079, 11.957]], "sites_fractional": [["Ga", 0.8345, 0.5638, 0.5958], ["O", 0.3626, 0.6739, 0.2131], ["O", 0.0094, 0.6917, 0.0386], ["O", 0.4051, 0.8113, 0.3923], ["Ga", 0.8867, 0.7747, 0.1059], ["O", 0.3964, 0.9362, 0.7834], ["O", 0.6352, 0.0692, 0.0945], ["Ga", 0.7507, 0.5175, 0.8399], ["O", 0.97, 0.3836, 0.8315], ["Sc", 0.7797, 0.6942, 0.3654], ["Ga", 0.7648, 0.392, 0.2794], ["O", 0.3896, 0.1001, 0.0208], ["O", 0.6908, 0.4835, 0.5756], ["Ga", 0.5386, 0.8915, 0.3471], ["O", 0.4605, 0.6351, 0.6115], ["Ga", 0.3881, 0.2895, 0.2465], ["O", 0.4052, 0.2125, 0.8155], ["O", 0.1418, 0.8127, 0.1883], ["O", 0.5362, 0.2202, 0.2409], ["O", 0.9413, 0.9151, 0.0671], ["O", 0.6875, 0.8619, 0.3968], ["Ga", 0.0831, 0.9608, 0.7613], ["O", 0.1225, 0.7982, 0.4267], ["Sc", 0.1036, 0.8479, 0.0054], ["O", 0.3936, 0.4486, 0.7648], ["Ga", 0.8716, 0.0924, 0.8334], ["O", 0.3407, 0.2253, 0.39], ["O", 0.9487, 0.9579, 0.8375], ["Ga", 0.417, 0.3083, 0.6849], ["O", 0.2775, 0.8118, 0.0155], ["Ga", 0.6262, 0.225, 0.1055], ["Ga", 0.9749, 0.0697, 0.0716], ["O", 0.5134, 0.8659, 0.9913], ["Ga", 0.3912, 0.0968, 0.4707], ["Ga", 0.5855, 0.7615, 0.0853], ["O", 0.8845, 0.5826, 0.4483], ["Ga", 0.3467, 0.0799, 0.7538], ["Ga", 0.596, 0.6059, 0.5411], ["O", 0.6165, 0.5916, 0.831], ["O", 0.1852, 0.0858, 0.7706], ["Ga", 0.6862, 0.8537, 0.5571], ["Ga", 0.9924, 0.4605, 0.4255], ["Ga", 0.6636, 0.3299, 0.5435], ["O", 0.7624, 0.3524, 0.8199], ["O", 0.2844, 0.8069, 0.6149], ["Ga", 0.3838, 0.8395, 0.9063], ["O", 0.5762, 0.3089, 0.6852], ["Ga", 0.0825, 0.5505, 0.0363], ["O", 0.0634, 0.9484, 0.607], ["Ga", 0.3291, 0.5445, 0.5862], ["O", 0.9872, 0.1689, 0.1842], ["O", 0.7492, 0.3224, 0.1391], ["O", 0.2996, 0.599, 0.4377], ["O", 0.8896, 0.8301, 0.4555], ["Sc", 0.0453, 0.5127, 0.7419], ["O", 0.1764, 0.3652, 0.7338], ["Ga", 0.8872, 0.3248, 0.7056], ["O", 0.3654, 0.4479, 0.2821], ["Ga", 0.4653, 0.57, 0.8382], ["O", 0.4037, 0.7185, 0.8078], ["O", 0.8018, 0.5029, 0.9865], ["O", 0.3484, 0.9668, 0.1857], ["Ga", 0.243, 0.3034, 0.4869], ["O", 0.776, 0.1049, 0.3421], ["Ga", 0.8401, 0.9805, 0.4255], ["O", 0.9632, 0.1797, 0.7289], ["Ga", 0.2686, 0.8437, 0.4658], ["Ga", 0.6226, 0.1676, 0.3638], ["O", 0.9034, 0.7518, 0.2566], ["O", 0.9594, 0.4365, 0.5954], ["O", 0.7185, 0.1159, 0.7789], ["O", 0.0753, 0.5788, 0.3181], ["O", 0.5593, 0.6019, 0.0945], ["O", 0.5747, 0.2682, 0.958], ["O", 0.3549, 0.3879, 0.5592], ["O", 0.6643, 0.3329, 0.3856], ["O", 0.14, 0.2049, 0.5613], ["O", 0.606, 0.171, 0.5219], ["O", 0.8915, 0.1626, 0.969], ["O", 0.7257, 0.6997, 0.5649], ["O", 0.5792, 0.6338, 0.3892], ["Sc", 0.8864, 0.3427, 0.9805], ["Ga", 0.9204, 0.187, 0.3171], ["O", 0.0243, 0.3981, 0.0635], ["Ga", 0.2558, 0.4442, 0.8567], ["Ga", 0.4339, 0.8007, 0.6757], ["Ga", 0.7165, 0.1193, 0.6223], ["O", 0.248, 0.3148, 0.9564], ["O", 0.4263, 0.3476, 0.0981], ["O", 0.1548, 0.8332, 0.8285], ["Ga", 0.636, 0.2546, 0.8189], ["Ga", 0.4061, 0.2538, 0.9703], ["O", 0.8624, 0.5745, 0.7451], ["O", 0.7985, 0.2568, 0.5948], ["O", 0.3622, 0.5374, 0.9533], ["O", 0.2164, 0.5795, 0.6875], ["O", 0.2051, 0.4971, 0.1341], ["O", 0.7626, 0.5477, 0.2451], ["O", 0.1315, 0.0282, 0.0357], ["O", 0.2558, 0.0045, 0.4594], ["O", 0.1442, 0.3985, 0.4112], ["Ga", 0.717, 0.5649, 0.099], ["Ga", 0.11, 0.0613, 0.5042], ["O", 0.3773, 0.1509, 0.6151], ["O", 0.7423, 0.7277, 0.0728], ["Ga", 0.1812, 0.7305, 0.7145], ["O", 0.5088, 0.0405, 0.3829], ["Ga", 0.1176, 0.2235, 0.7207], ["O", 0.5412, 0.882, 0.601], ["Ga", 0.4989, 0.9941, 0.0967], ["Ga", 0.0585, 0.736, 0.2961], ["Ga", 0.4262, 0.6522, 0.354], ["Ga", 0.2211, 0.5111, 0.3186], ["O", 0.552, 0.8607, 0.1993], ["O", 0.7787, 0.9834, 0.575], ["O", 0.9813, 0.0717, 0.4151], ["O", 0.1316, 0.5483, 0.889], ["O", 0.0336, 0.7041, 0.6547], ["Ga", 0.0123, 0.8083, 0.5446], ["O", 0.9076, 0.3463, 0.3454], ["Ga", 0.2577, 0.0795, 0.1112], ["O", 0.241, 0.2243, 0.181], ["Ga", 0.3, 0.8148, 0.1704], ["Ga", 0.1732, 0.3392, 0.093], ["Sc", 0.3957, 0.5206, 0.1129]]}, "run_times": ["r²SCAN and HSE06 on the channel's crystal in our DFT code (8 atoms): 8 s on 16 vCPUs (Intel Xeon).", "melt, quench and vibrations of the glass with PET-MAD, 6 runs (125 atoms): 2,678 to 3,683 s each on 4 vCPUs (AMD EPYC).", "r²SCAN relaxation of the glass in our DFT code, 6 runs (125 atoms): 161 to 437 s each on 16 vCPUs (AMD EPYC, Intel Xeon).", "levels of the glass in our DFT code, once with HSE06 and twice with dielectric-dependent PBE0, 6 runs (125 atoms): 468 to 979 s each on 16 vCPUs (AMD EPYC, Intel Xeon).", "melt and quench of the insulator on the channel with PET-MAD, 10 runs (295 atoms): 1,251 to 1,801 s each on 16 vCPUs (AMD EPYC, Intel Xeon).", "r²SCAN relaxation of the stack in our DFT code, 10 runs (391 atoms): 218 to 850 s each on 16 vCPUs (Intel Xeon)."]}